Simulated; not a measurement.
{"formula": "CaGa2Al4", "space_group": "P4_2/mnm", "property": "Bader charges", "method": {"name": "r²SCAN, with Bader's analysis of the density", "program": "our DFT code", "known_error": "In our tests on over 100 crystals, our DFT code's and VASP's mean charges of an element differed by 0.01 e in the median, and by about 0.3 e at most, in perchlorates, where our DFT code's match a calculation with all the electrons."}, "notes": ["A Bader charge is not an oxidation state: in a salt it's usually smaller, and in an alloy it also counts how the atoms share the space.", "Our own script averages the atoms' charges, and gives any maximum of the density on a bond between two like atoms of a non-metal or metalloid to those atoms.", "Electrons between the atoms, as in an electride, count as an atom's unless the density has a maximum there."], "structure": {"cell": {"a": 8.035, "c": 4.068}, "sites": [["Ca", "2a", 0, 0, 0], ["Ga", "4f", 0.2881, 0.2881, 0], ["Al", "8i", 0.1599, 0.5821, 0]], "relaxed_in": "r²SCAN", "starting_structure": "a calculated one from the Alexandria database"}, "values": {"mean_charges_e": {"Ca": 1.37, "Ga": -2.12, "Al": 0.72}, "mean_basin_volumes_Å3": {"Ca": 14.4, "Ga": 29.8, "Al": 14.3}}, "ground_state": {"method": "r²SCAN", "program": "our DFT code", "energy_above_hull_meV_per_atom": 53, "magnetic_order": "none"}, "run_times": {"this_property": ["Our DFT code, r²SCAN single point with Bader charges (14 atoms, 350 k-points): 34 s on 4 vCPUs (AMD EPYC)."]}}